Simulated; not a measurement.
{"formula": "ZnNiVO4", "space_group": "Imma", "property": "refractive index and optical absorption", "method": {"name": "r²SCAN+U by independent particles, moved to HSE06's gap, without excitons, local fields, phonons or spin–orbit coupling", "program": "dft", "known_error": "We have no test on magnets, and in our tests on 54 other crystals with direct gaps over 1.2 eV, it missed the refractive index measured below the gap by 3% on average."}, "notes": ["The onsets share the error of HSE06's gap. In our tests on 44 magnetic insulators of 3d metals, HSE06 missed the measured gap, mostly an edge of absorption, by 0.7 eV on average, and was usually too wide.", "Coordinates of k are in the reciprocal axes of the conventional cell.", "The remaining notes are on the crystal's structure and ground state.", "In our tests on oxides, the gap in r²SCAN with a U missed measured ones by 0.5 eV on average, and was about as often too wide as too narrow.", "r²SCAN+U can choose the wrong magnetic order, or give one to a crystal that really has none."], "caution": "Some of these results are doubtful; see the notes after them.", "structure": {"cell": {"a": 5.912, "b": 5.967, "c": 8.238}, "sites": [["Zn", "4e", 0, 0.25, 0.6306], ["Ni", "4c", 0.25, 0.25, 0.25], ["V", "4a", 0, 0, 0], ["O", "8h", 0, 0.0138, 0.2269], ["O", "8i", 0.2223, 0.25, 0.9986]], "relaxed_in": "r²SCAN+U (U = 2.4 eV on Ni and 1 eV on V)", "starting_structure": "a calculated one from the Alexandria database"}, "values": {"refractive_index_at_long_wavelengths": 2.22, "electronic_permittivity": 4.92, "refractive_index_at_589_nm": 2.34, "refractive_index_at_589_nm_by_polarisation": {"along a": 2.18, "along b": 2.28, "along c": 2.54}, "birefringence_at_long_wavelengths": 0.276, "birefringence_at_589_nm": 0.358, "abbe_number": null, "onset_of_direct_absorption_at_1_per_μm_eV": 2.77, "onset_above_band_gap_eV": 0.14, "onset_of_direct_absorption_at_10_per_μm_eV": 3.18, "direct_absorption_at_589_nm_per_μm": 0, "efficiency_of_an_ideal_solar_cell_0.5_μm_thick_by_direct_absorption_percent": 7.1}, "ground_state": {"method": "r²SCAN+U", "program": "dft", "energy_above_hull_meV_per_atom": 0, "magnetic_order": "ferromagnetic"}, "notes_on_the_results": {"notes": ["Every transition is moved up by 1.46 eV, which makes the least direct gap 2.72 eV, as in HSE06. The band gap in HSE06 is 2.63 eV, and without phonons nothing is absorbed between the two.", "The transition across r²SCAN+U's least direct gap, at a point near k = (0.4, 0.45, 0), is forbidden or nearly so: its Kane energy 2|p|²/m is under 0.01 eV. No transition at that point up to 3.0 eV higher has a mean Kane energy of 1 eV.", "Some polarisation reaches 1 per μm at 2.74 eV, and at 2.84 eV all of them do, a spread of 0.09 eV. By axis, it is first reached at 2.77 eV along a, 2.84 eV along b and 2.74 eV along c.", "Up to 10 eV, the mean ε₂, smoothed by 0.1 eV, has peaks of 3.0 at 3.6 eV and 6.7 at 7.8 eV.", "The mean index rises by 0.1298 from 656 to 486 nm, for an Abbe number of 10.3, which doesn't count, since the crystal absorbs at or near those wavelengths.", "Sunlight (AM1.5G) offers 4.7 mA/cm² above the band gap of 2.63 eV, of which a film 500 nm thick on a mirror, with no reflection at its front, absorbs 3.3 by direct transitions. With only the radiative loss of a perfect absorber with that gap, a film's efficiency would be 7.1%. That is as uncertain as the absorption near the edge.", "The shift exceeds the gap that it corrects, so the strength of the absorption near the edge is uncertain. Where that absorption is strong, the index is uncertain too, even at long wavelengths. In a magnet one shift for all transitions is crude, and those within an ion's own shell, which colour many such crystals, are missing."]}, "run_times": {"this_property": ["HSE06 single point with band energies (14 atoms, 48 k-points, bands at 7 k-points, spin-polarised): 39 s on 16 vCPUs (AMD EPYC).", "r²SCAN+U single point with independent-particle optics (14 atoms, 384 k-points, 126 bands, k·p interpolation between the k-points, spin-polarised): 59 s on 16 vCPUs (AMD EPYC).", "r²SCAN+U single point with independent-particle optics (14 atoms, 384 k-points, 1 k-point for the optics, 38 empty bands, spin-polarised): 33 s on 16 vCPUs (AMD EPYC).", "Together these used 35 vCPU-minutes."]}}